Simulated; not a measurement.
{"material": "amorphous SiO₂/largely crystalline HfO₂ with an oxide layer of 75% B and 25% Sm", "family": "dipole layers between amorphous silica and largely crystalline hafnia", "design": {"dopant": "Sm", "codopant": "B", "share": 75}, "added_cations_1e14_per_cm2": {"B": 5.44, "Sm": 1.81}, "method": "Learned potentials made this structure. NEP89 quenched the two films, and PET-MAD relaxed them, and then, with every mass set to 25 u, melted the middle of the stack at 5000 K, held it at 3200 K for 4.5 ps, cooled it to 1400 K in 9 ps and then to 100 K, and relaxed it. r²SCAN in our DFT code at 500 eV (PAW, Γ point, dipole correction) then relaxed it for up to 12 steps, towards 0.12 eV/Å. Atoms tagged 0 stayed where the potentials put them, and those tagged 2 moved as one body. The undoped stacks' and crystalline oxides' values were calculated beforehand in our DFT code, with the same PAW files. A threshold shift is the vacuum step of a blank, which is the same stack with a layer of HfO₂, less this stack's. The learned potential is poor for open 4f shells, so it melted Y in place of Sm, and only the DFT relaxation tells the two apart. There Sm is trivalent, with its 4f electrons held in the core, so their levels are left out of the gap.", "check_against_measurements": "This method missed its check: for six elements, differences between mean shifts were 0.32 V off, where 0.25 was allowed and predicting no change gives 0.44. That supports a large change's direction, and not its size. The other quantities are unchecked. No measured shift was compared for B. No measured shift was compared for Sm.", "limits": "There is no silicon channel, gate metal or fixed charge, and the layer was put at the interface by hand. The potentials have no explicit long-range electrostatics. PET-MAD's energies favour large dipoles more than r²SCAN's do, so it probably exaggerates differences between layers. The slab's free faces can set its gap. The melt's height is fixed by an assumed volume for each oxide, which the added thickness mostly repeats.", "note": "This is one small glass. Its step scatters from glass to glass by 0.6 to 1.2 V, depending on the layer, so only the mean of many is a prediction. A state's shares are as our DFT code divides it among the atoms, and another division would give other shares.", "caution": "Some of these results are doubtful; see the notes after them.", "zero_of_the_shifts": "The blank only adds HfO₂ to HfO₂, which should shift nothing, yet its vacuum step lies 0.26 ± 0.05 V from that of the stack with no layer, for an unknown cause. So the zero of these shifts is unsure by about that much, and those from the blank were mostly more negative than the measured ones. This layer's mean shift is negative from the blank and positive from the stack with no layer, so the calculation doesn't show which way it moves a threshold.", "threshold_shift_of_all_cells_V": {"mean": -0.208, "standard_error": 0.078, "cells": 127, "mean_from_the_stack_with_no_layer": 0.052}, "r2SCAN": {"vacuum_step_hafnia_less_silica_eV": -1.46, "slab_gap_eV": 4.068, "highest_filled_state_shares": {"Si": 0.0, "O": 0.94, "Hf": 0.05, "B": 0.0, "Sm": 0.0}, "lowest_empty_state_shares": {"Si": 0.01, "O": 0.4, "Hf": 0.59, "B": 0.0, "Sm": 0.01}, "threshold_shift_V": 0.193, "largest_force_left_eV_per_angstrom": 0.113, "dopants": {"B": {"effective_coordination_number": 2.97, "oxygen_bond_angstrom": 1.373, "share_of_its_oxygens_on_Si": 0.19, "share_of_its_oxygens_on_Hf": 0.69}, "Sm": {"effective_coordination_number": 4.45, "oxygen_bond_angstrom": 2.258, "share_of_its_oxygens_on_Si": 0.5, "share_of_its_oxygens_on_Hf": 0.6}}, "Si_O_Si_bridges": 44, "oxygens_on_one_Si": 8, "O_O_bonds": 0}, "structure_from_the_learned_potentials": {"cell_angstrom": [10.5, 10.5, 29.0], "elements": "Si O Si O O O O O O Si O O Si O O O Si O O O Si O O O Si O O O O O Si O Si Si Si Si Si Si O O O O O Si Si O O O Si O O Si O Si Si O O Si O Si O O O O Si O O O O O Si O O O O Hf O O O O Hf O O Hf O Hf Hf O O O O O Hf O Hf O Hf O Hf Hf Hf O Hf O Hf O Hf O Hf O O Hf O O Hf O Hf O O O O O O Hf Hf Hf Hf O O O O Hf O O O O O O O O O Hf O O B B B B O O B O O Sm Sm B O O O O O O O O", "tags": "11010110011110111000000011111010111100011100100100101001100110111001000112222112122212121111211211121212221122211211221112111221122222221111221211111111111111111111", "positions_angstrom": [[6.597, 2.772, 14.764], [7.077, 2.386, 13.248], [9.562, 9.841, 6.594], [1.321, 7.581, 11.82], [8.583, 8.67, 5.986], [0.836, 5.23, 10.972], [0.772, 3.086, 12.457], [3.155, 3.699, 8.149], [9.185, 4.072, 5.889], [2.962, 7.854, 11.777], [3.461, 0.184, 10.128], [10.465, 0.88, 11.359], [8.342, 8.128, 9.586], [2.905, 9.26, 7.882], [3.253, 8.066, 10.174], [5.38, 3.427, 9.755], [2.681, 9.406, 9.475], [1.441, 1.63, 7.585], [7.373, 2.01, 6.069], [2.531, 6.176, 7.599], [7.741, 3.559, 6.52], [5.068, 5.57, 7.879], [2.299, 7.861, 5.658], [6.284, 1.317, 8.34], [0.857, 1.477, 12.592], [1.317, 2.935, 9.878], [9.103, 9.576, 9.646], [3.169, 3.685, 11.545], [7.32, 10.362, 12.466], [8.574, 0.166, 7.611], [8.001, 8.93, 12.183], [7.752, 3.458, 8.176], [3.639, 0.304, 11.753], [6.69, 2.613, 9.25], [4.537, 4.324, 10.88], [6.674, 1.34, 12.067], [7.122, 0.737, 7.084], [2.515, 6.272, 5.981], [0.587, 4.054, 7.604], [2.417, 1.11, 12.426], [3.529, 9.782, 16.889], [3.764, 5.485, 10.0], [2.121, 0.061, 5.681], [1.067, 1.28, 6.016], [0.089, 6.622, 11.324], [4.037, 5.784, 5.504], [10.129, 0.573, 5.681], [1.124, 9.536, 9.948], [3.575, 5.255, 8.433], [0.416, 9.106, 7.106], [5.603, 4.748, 11.968], [7.108, 8.424, 6.685], [9.616, 6.378, 12.621], [5.492, 5.781, 6.318], [1.964, 9.177, 6.556], [7.333, 8.193, 10.879], [5.067, 1.035, 12.028], [1.657, 3.068, 8.321], [7.347, 8.009, 8.244], [1.569, 3.803, 11.232], [9.575, 7.068, 10.049], [6.373, 9.893, 6.526], [3.467, 9.314, 12.401], [3.801, 6.784, 12.574], [10.268, 9.916, 10.725], [0.985, 2.749, 5.307], [1.237, 5.369, 5.433], [7.264, 1.941, 10.658], [6.233, 7.219, 6.052], [6.572, 4.59, 5.992], [0.334, 4.105, 6.004], [9.618, 9.09, 12.03], [5.782, 6.693, 18.092], [2.37, 8.142, 21.873], [0.607, 3.209, 23.688], [4.119, 7.028, 22.16], [5.864, 5.622, 21.674], [3.362, 3.977, 15.913], [7.609, 9.492, 19.724], [7.623, 0.402, 23.625], [4.029, 7.951, 18.395], [4.115, 3.213, 23.686], [0.613, 0.4, 23.631], [4.112, 1.778, 22.161], [9.711, 10.182, 15.648], [0.619, 7.026, 22.166], [7.499, 8.072, 18.268], [7.611, 3.211, 23.684], [4.434, 4.176, 19.672], [7.858, 2.84, 15.87], [0.467, 6.996, 19.86], [9.28, 3.971, 17.735], [9.361, 4.361, 23.261], [6.167, 1.22, 17.876], [6.011, 5.324, 19.615], [2.357, 0.365, 21.676], [9.34, 0.075, 19.579], [7.582, 1.505, 20.028], [7.608, 2.596, 18.274], [2.361, 4.36, 23.261], [2.424, 0.079, 19.643], [5.863, 2.893, 21.866], [8.05, 4.877, 16.266], [4.111, 5.652, 23.627], [0.609, 1.775, 22.159], [4.125, 8.461, 23.688], [4.744, 5.24, 16.564], [4.07, 6.726, 20.06], [5.864, 4.362, 23.255], [7.618, 8.461, 23.686], [5.869, 8.145, 21.864], [0.507, 2.715, 18.204], [0.611, 4.38, 19.488], [9.362, 5.621, 21.68], [9.329, 5.43, 19.419], [7.718, 4.165, 19.745], [9.372, 9.614, 23.257], [9.372, 8.143, 21.872], [1.145, 3.017, 16.302], [6.174, 4.396, 14.927], [7.685, 6.796, 19.998], [0.624, 8.458, 23.693], [3.214, 6.072, 17.763], [5.743, 0.164, 19.594], [2.705, 5.063, 19.48], [7.614, 1.777, 22.155], [5.872, 9.61, 23.256], [2.496, 3.465, 18.097], [4.081, 9.382, 19.856], [5.866, 0.368, 21.674], [7.61, 5.654, 23.633], [7.619, 7.028, 22.16], [4.115, 0.402, 23.629], [2.36, 2.889, 21.876], [9.367, 0.368, 21.67], [2.355, 5.617, 21.678], [0.509, 9.413, 20.034], [6.438, 4.339, 17.553], [4.051, 1.347, 20.006], [7.657, 9.188, 16.349], [0.613, 5.65, 23.638], [2.37, 9.611, 23.261], [0.669, 1.505, 19.975], [9.361, 2.896, 21.868], [8.969, 9.556, 16.591], [8.689, 6.695, 13.544], [0.371, 0.174, 15.102], [2.364, 3.493, 16.675], [5.53, 1.666, 15.176], [0.241, 0.922, 13.975], [0.949, 8.226, 19.471], [1.81, 0.704, 17.778], [5.73, 9.134, 18.072], [5.628, 10.345, 16.186], [5.639, 6.257, 13.425], [2.31, 10.428, 16.738], [2.025, 8.451, 18.672], [1.617, 10.335, 15.567], [8.472, 5.948, 14.648], [7.75, 7.763, 13.35], [8.604, 6.37, 17.641], [9.385, 9.194, 17.875], [5.004, 6.754, 15.45], [9.304, 1.447, 18.086]]}, "structure_after_r2SCAN": {"cell_angstrom": [10.5, 10.5, 29.0], "elements": "Si O Si O O O O O O Si O O Si O O O Si O O O Si O O O Si O O O O O Si O Si Si Si Si Si Si O O O O O Si Si O O O Si O O Si O Si Si O O Si O Si O O O O Si O O O O O Si O O O O Hf O O O O Hf O O Hf O Hf Hf O O O O O Hf O Hf O Hf O Hf Hf Hf O Hf O Hf O Hf O Hf O O Hf O O Hf O Hf O O O O O O Hf Hf Hf Hf O O O O Hf O O O O O O O O O Hf O O B B B B O O B O O Sm Sm B O O O O O O O O", "tags": "11010110011110111000000011111010111100011100100100101001100110111001000112222112122212121111211211121212221122211211221112111221122222221111221211111111111111111111", "positions_angstrom": [[6.387, 2.732, 14.649], [6.996, 2.381, 13.182], [9.562, 9.841, 6.594], [1.29, 7.62, 11.806], [8.583, 8.67, 5.986], [0.856, 5.252, 10.954], [0.737, 3.101, 12.434], [3.155, 3.699, 8.149], [9.185, 4.072, 5.889], [2.928, 7.868, 11.761], [3.389, 0.206, 10.117], [10.444, 0.925, 11.254], [8.334, 8.115, 9.58], [2.905, 9.26, 7.882], [3.23, 8.082, 10.164], [5.356, 3.405, 9.721], [2.649, 9.413, 9.462], [1.441, 1.63, 7.585], [7.373, 2.01, 6.069], [2.531, 6.176, 7.599], [7.741, 3.559, 6.52], [5.068, 5.57, 7.879], [2.299, 7.861, 5.658], [6.284, 1.317, 8.34], [0.781, 1.49, 12.541], [1.305, 2.946, 9.871], [9.065, 9.572, 9.628], [3.153, 3.664, 11.528], [7.256, 10.361, 12.429], [8.574, 0.166, 7.611], [8.012, 8.968, 12.16], [7.752, 3.458, 8.176], [3.578, 0.322, 11.735], [6.684, 2.618, 9.23], [4.518, 4.29, 10.854], [6.62, 1.335, 12.004], [7.122, 0.737, 7.084], [2.515, 6.272, 5.981], [0.587, 4.054, 7.604], [2.343, 1.084, 12.44], [3.25, 9.657, 16.724], [3.759, 5.477, 9.999], [2.121, 0.061, 5.681], [1.067, 1.28, 6.016], [0.089, 6.632, 11.303], [4.037, 5.784, 5.504], [10.129, 0.573, 5.681], [1.086, 9.522, 9.899], [3.575, 5.255, 8.433], [0.416, 9.106, 7.106], [5.604, 4.694, 11.924], [7.108, 8.424, 6.685], [9.62, 6.395, 12.603], [5.492, 5.781, 6.318], [1.964, 9.177, 6.556], [7.341, 8.174, 10.887], [5.012, 1.05, 11.967], [1.657, 3.068, 8.321], [7.347, 8.009, 8.244], [1.556, 3.812, 11.223], [9.572, 7.064, 10.03], [6.373, 9.893, 6.526], [3.463, 9.324, 12.388], [3.748, 6.769, 12.522], [10.247, 9.944, 10.673], [0.985, 2.749, 5.307], [1.237, 5.369, 5.433], [7.259, 1.938, 10.628], [6.233, 7.219, 6.052], [6.572, 4.59, 5.992], [0.334, 4.105, 6.004], [9.618, 9.151, 12.002], [5.534, 6.591, 17.924], [2.119, 8.022, 21.669], [0.356, 3.088, 23.484], [3.868, 6.908, 21.956], [5.614, 5.501, 21.47], [3.118, 3.947, 15.689], [7.372, 9.381, 19.526], [7.372, 0.281, 23.421], [3.772, 7.854, 18.18], [3.864, 3.092, 23.482], [0.363, 0.279, 23.427], [3.862, 1.657, 21.958], [9.423, 10.079, 15.399], [0.368, 6.905, 21.962], [7.243, 7.969, 18.09], [7.36, 3.091, 23.48], [4.186, 4.078, 19.492], [7.611, 2.742, 15.782], [0.222, 6.884, 19.655], [9.072, 3.888, 17.552], [9.111, 4.241, 23.057], [5.924, 1.11, 17.667], [5.78, 5.202, 19.42], [2.107, 0.244, 21.472], [9.099, -0.019, 19.373], [7.33, 1.386, 19.821], [7.362, 2.486, 18.065], [2.11, 4.24, 23.058], [2.178, -0.036, 19.445], [5.612, 2.772, 21.662], [7.852, 4.804, 16.13], [3.861, 5.532, 23.424], [0.358, 1.654, 21.955], [3.875, 8.34, 23.484], [4.516, 5.176, 16.384], [3.798, 6.628, 19.859], [5.613, 4.242, 23.052], [7.368, 8.341, 23.482], [5.619, 8.024, 21.661], [0.284, 2.62, 17.994], [0.378, 4.261, 19.318], [9.111, 5.501, 21.477], [9.101, 5.306, 19.244], [7.491, 4.05, 19.561], [9.121, 9.493, 23.053], [9.122, 8.022, 21.669], [0.916, 2.921, 16.083], [5.997, 4.36, 14.818], [7.434, 6.682, 19.807], [0.373, 8.337, 23.49], [2.973, 5.984, 17.565], [5.496, 0.058, 19.383], [2.466, 4.969, 19.278], [7.364, 1.657, 21.951], [5.621, 9.49, 23.052], [2.258, 3.413, 17.87], [3.836, 9.275, 19.656], [5.616, 0.248, 21.47], [7.359, 5.533, 23.429], [7.368, 6.908, 21.957], [3.865, 0.281, 23.426], [2.109, 2.769, 21.672], [9.117, 0.247, 21.466], [2.105, 5.496, 21.474], [0.244, 9.296, 19.848], [6.2, 4.258, 17.401], [3.8, 1.235, 19.794], [7.421, 9.03, 16.149], [0.362, 5.53, 23.434], [2.12, 9.49, 23.058], [0.426, 1.391, 19.77], [9.11, 2.775, 21.664], [8.723, 9.438, 16.374], [8.658, 6.696, 13.489], [0.114, 0.076, 14.923], [2.127, 3.433, 16.445], [5.268, 1.661, 14.981], [0.057, 0.921, 13.864], [0.691, 8.121, 19.275], [1.555, 0.614, 17.579], [5.487, 9.031, 17.878], [5.355, 10.216, 15.902], [5.682, 6.302, 13.339], [2.034, 10.305, 16.556], [1.77, 8.354, 18.484], [1.329, 10.158, 15.405], [8.297, 5.866, 14.499], [7.802, 7.83, 13.35], [8.368, 6.278, 17.471], [9.153, 9.122, 17.661], [4.81, 6.756, 15.358], [9.068, 1.36, 17.889]]}, "notes_on_the_results": {"known_limit": "Where our DFT code holds a lanthanide's 4f shell in the core, it uses pslibrary's PAW files with an added f projector. That projector was set by agreement with VASP, so a repeat in VASP isn't wholly independent. "}, "run_times": ["melt and quench of 2 cells with the learned potential PET-MAD, 64 runs (164 atoms): 2,184 to 7,458 s each on 4 vCPUs (AMD EPYC, Intel Xeon).", "r²SCAN relaxation in our DFT code, 128 runs (164 atoms): 127 to 865 s each on 16 vCPUs (AMD EPYC, Intel Xeon).", "HSE06 single point in our DFT code, 4 runs (164 atoms): 640 to 742 s each on 16 vCPUs (AMD EPYC, Intel Xeon)."]}